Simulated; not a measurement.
{"formula": "CoNiIr", "space_group": "C2/m", "property": "plasma frequency and Fermi velocity", "method": {"name": "r²SCAN", "program": "The DFT code and BoltzTraP2 26.3.1", "known_error": "In our tests on 28 metals, its plasma frequencies missed the measured ones by 13% in the median and were mostly too high, most of all in the magnets Fe and FeSn, at 1.7 and 2.6 times the measured."}, "notes": ["BoltzTraP2 interpolated the bands from 13629 irreducible k-points. The sums over the Fermi surface are at 300 K, without spin–orbit coupling. The plasma frequency is Drude's, unscreened. All electrons are taken to have one mean free path λ, which isn't calculated. Correlations that make electrons heavier are left out.", "These are the figures of the magnetic order that is given, and can change much with that order.", "The remaining notes are on the crystal's structure and ground state.", "r²SCAN puts the magnetic metals Cr, Fe and Co too low in energy beside many of their compounds, so one that has been made can seem unstable, most of all where that element is among its competing phases.", "The magnetic orders were compared without spin–orbit coupling, which is strong on Ir, and can change which is lowest.", "r²SCAN can give a metal moments that are too large, or that the real one lacks, and can choose the wrong order."], "values": {"plasma_frequency_eV": 5.38, "rms_fermi_velocity_1e5_m_per_s": 3.74, "resistivity_times_mean_free_path_1e-16_ohm_m2": 7.78, "lowest_plasma_frequency_eV": 4.57, "highest_plasma_frequency_eV": 6.55, "resistivity_times_mean_free_path_along_best_axis_1e-16_ohm_m2": 5.24, "resistivity_times_mean_free_path_along_worst_axis_1e-16_ohm_m2": 10.8, "spin_polarisation_of_current_percent": 29}, "structure": {"cell": {"a": 8.504, "b": 2.622, "c": 7.192, "beta": 114.81}, "sites": [["Co", "4i", 0.1688, 0, 0.0831], ["Ni", "4i", 0.167, 0, 0.5839], ["Ir", "4i", 0.5002, 0, 0.2483]], "relaxed_in": "r²SCAN", "starting_structure": "a calculated one from the Alexandria database"}, "ground_state": {"method": "r²SCAN", "program": "dft", "energy_above_hull_meV_per_atom": 59, "magnetic_order": "ferromagnetic"}, "notes_on_the_results": {"notes": ["The plasma frequency is 6.55 eV along b, 4.81 at 16° from the normal to the ab plane and 4.57 at 16° from a, with a root mean square of 5.38.", "The resistivity times λ is 5.24 × 10⁻¹⁶ Ω m² along b, 9.75 at 16° from the normal to the ab plane and 10.8 at 16° from a, with a harmonic mean of 7.78.", "The mean plasma frequency is 4.32 eV for the majority spin and 3.21 eV for the minority spin, which add in squares. In these sums the two spins have 0.23 and 0.73 states per eV and atom, with root-mean-square velocities of 6.15 and 2.56 × 10⁵ m/s. With one relaxation time, the current's spin polarisation is 29%, in favour of the majority spin."]}, "run_times": {"this_property": ["r²SCAN single point with band energies, 45 runs (6 atoms, 1,600 k-points, spin-polarised): from 25 s (bands at 504 k-points) to 78 s (bands at 593 k-points) on 16 vCPUs (Intel Xeon), summing to 31 min.", "BoltzTraP2, band interpolation and Boltzmann transport, 3 runs (6 atoms, 16 bands): from 19 s (262 irreducible k-points) to 40 s (2,018 irreducible k-points) on 4 vCPUs (AMD EPYC), summing to 80 s.", "BoltzTraP2, band interpolation and Boltzmann transport, 2 runs (6 atoms, 16 bands): 1.9 min (6,475 irreducible k-points) and 9.1 min (13,629 irreducible k-points) on 32 vCPUs (Intel Xeon).", "Together these used 14 vCPU-hours."]}}